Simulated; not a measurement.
{"formula": "GdDyO2(OH)2", "space_group": "Pm", "property": "band gap", "method": {"name": "HSE06, without phonons or spin–orbit coupling", "program": "our DFT code", "known_error": "In our tests on crystals other than halides to which it gave 4 to 6 eV, HSE06 missed 14 measured band gaps by 0.4 eV on average, nearly always too narrow, and 28 edges of absorption by as much, either way."}, "notes": ["Whether the gap is direct is judged in the zone of the magnetic cell, which is twice as large as the crystal's primitive cell and folds its bands.", "Real 4f levels can lie within the gap, and absorb light below it.", "HSE06 with spin–orbit coupling isn't set up here for magnets.", "The remaining notes are on the crystal's structure and ground state.", "Dy is calculated as trivalent, with its 4f electrons held in the core, so their moment and levels are left out. Its PAW file is pslibrary's, regenerated with an added f projector that was set by agreement with VASP.", "r²SCAN can choose the wrong magnetic order, or give one to a crystal that really has none."], "values": {"band_gap_eV": 5.56, "gap_type": "indirect", "least_direct_gap_eV": 5.64, "band_gap_with_spin_orbit_eV": null}, "structure": {"cell": {"a": 4.317, "b": 3.67, "c": 6.021, "beta": 108.86}, "sites": [["Gd", "1a", 0, 0, 0], ["Dy", "1b", 0.3342, 0.5, 0.6205], ["O", "1a", 0.4225, 0, 0.3771], ["O", "1a", 0.4298, 0, 0.8547], ["O", "1b", 0.8997, 0.5, 0.7576], ["O", "1b", 0.9184, 0.5, 0.2541], ["H", "1a", 0.6529, 0, 0.3975], ["H", "1b", 0.6917, 0.5, 0.2449]], "relaxed_in": "r²SCAN", "starting_structure": "a calculated one from the Open Quantum Materials Database"}, "ground_state": {"method": "r²SCAN", "program": "our DFT code", "energy_above_hull_meV_per_atom": 2, "band_gap_eV": 4.47, "magnetic_order_without_the_4f_moments_of_Dy": "antiferromagnetic"}, "run_times": {"this_property": ["Our DFT code, HSE06 single point with band energies (16 atoms, 45 k-points, bands at 6 k-points, spin-polarised): 2.4 min on 16 vCPUs (AMD EPYC)."]}}